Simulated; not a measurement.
{"formula": "CsNaTiSe3", "space_group": "Cmcm", "property": "orbital make-up of the electronic states", "method": {"name": "r²SCAN+rVV10, with Löwdin's projections of the states", "program": "our DFT code", "known_error": "In our tests on 61 crystals, our DFT code and VASP agreed within 0.05 eV on a centre and 1 point on a share nine times in ten, but another choice of orbitals often changes a share by 10 to 60% of itself, and typically moves a centre by 0.1 eV, or by 0.3 for an early metal's d and 0.7 for a metal's p."}, "notes": ["Our DFT code projects the states on free atoms' orbitals, made orthogonal by Löwdin's method, and our own script averages over energy, so counts and shares are approximate.", "A shell's centre is the mean energy of the middle 80% of its filled states, over all its element's atoms, and its marks are the means around their 10% and 90% points. Its count includes its share of the bonds, so a formally empty shell has one too.", "Energies are from the valence-band top, and states are counted down to −17 eV. A shell may have gaps between its marks, so its centre is a mean and needn't be a level. Weight in a distant band can pull a mark far out, and the centre too.", "The shares of the highest filled and the lowest empty state are means over any states that are degenerate with them. Those within 0.3 eV can differ, since a flatter band nearby can outweigh that state.", "The rest of the states lies in shells that aren't named, such as most elements' outer s, or in no orbital, as between the atoms. Most metals' empty p shells aren't projected on, so their neighbours' counts and shares take in part of that weight.", "The empty d shell of Cs isn't projected on, so the other atoms' shares take in part of that weight.", "These states are calculated without spin–orbit coupling, which would split Cs 5p and Se 4p.", "The remaining notes are on the crystal's structure and ground state.", "The gap in r²SCAN+rVV10 is typically 20 to 30% too narrow, by our tests."], "values": {"filled_shells": {"Cs 5p": {"electrons_per_atom": 6.0, "centre_eV": -7.93, "lower_mark_eV": -8.0, "upper_mark_eV": -7.8}, "Ti 3d": {"electrons_per_atom": 2.6, "centre_eV": -2.03, "lower_mark_eV": null, "upper_mark_eV": -1.0}, "Se 4p": {"electrons_per_atom": 4.9, "centre_eV": -1.75, "lower_mark_eV": -3.2, "upper_mark_eV": -0.4}}, "shares_within_0.3_eV_of_the_valence_band_top_percent": {"Se 4p": 96, "Ti 3d": 2, "the rest": 2}, "shares_within_0.3_eV_of_the_conduction_band_bottom_percent": {"Ti 3d": 86, "Se 4p": 8, "the rest": 7}, "shares_of_the_highest_filled_state_percent": {"Se 4p": 98, "Ti 3d": 1, "the rest": 2}, "shares_of_the_lowest_empty_state_percent": {"Ti 3d": 88, "Se 4p": 3, "the rest": 9}}, "structure": {"cell": {"a": 7.494, "b": 13.447, "c": 7.095}, "sites": [["Cs", "4c", 0, 0.2551, 0.25], ["Na", "4c", 0, 0.569, 0.25], ["Ti", "4c", 0, 0.9481, 0.25], ["Se", "4c", 0, 0.7763, 0.25], ["Se", "8e", 0.2245, 0, 0]], "relaxed_in": "r²SCAN+rVV10", "starting_structure": "a calculated one, made by putting other elements into a structure from the Materials Project or the Crystallography Open Database and relaxing it with the learned potential PET-OMat"}, "ground_state": {"method": "r²SCAN+rVV10", "program": "our DFT code", "energy_above_hull_meV_per_atom": 11, "magnetic_order": "none"}, "notes_on_the_results": {"notes": ["Part of Ti 3d lies far down, among the s bands, which pull its lower mark down to −5.7 eV, so that isn't given as a value.", "The highest energy at which Cs 5p holds most of the states is −7.77 eV, and the next band begins 3.75 eV above that."]}, "run_times": {"this_property": ["Our DFT code, r²SCAN+rVV10 single point with density of states (12 atoms, 4×4×4 k-mesh, 648-point k-mesh for the density of states): 47 s on 16 vCPUs (Intel Xeon)."]}}